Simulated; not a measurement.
{"title": "C in place of P, by its depth in InP(111)A-2×2", "sort": "surface segregation", "process": "epitaxy on InP from the vapour, or its doping, pretreatment or contamination", "equation": "C (deep) + P (shallow) → C (shallow) + P (deep)", "surface": "InP(111)A-2×2: one In vacancy in each 2×2 unit. It is clean.", "series": [{"series": "surface segregation, as the face changes (dopant: C; its sublattice: anion sites; crystal: InP; cover: none)", "what_changes": "the face", "here": "(111)A-2×2"}, {"series": "surface segregation, as the crystal changes (dopant: C; its sublattice: anion sites; face: (111)A-2×2; cover: none)", "what_changes": "the crystal", "here": "InP"}, {"series": "surface segregation, as the dopant changes (its sublattice: anion sites; crystal: InP; face: (111)A-2×2; cover: none)", "what_changes": "the dopant", "here": "C"}], "method": {"slab": "The slab has 10 atomic layers, and was built at the bulk's r²SCAN+rVV10 lattice constants. Its lowest two layers are held, as is the underside's ending of H on three dangling bonds in four. The top's reconstruction and cover were chosen, and weren't tested against others. The dopant was relaxed from the lattice's sites. No other form, such as an interstitial, was searched for. For this record DFT relaxed all but the 33 held atoms of the slab's 126 (In₅₇P₅₉CH₉), in a periodic cell of 14.42 by 14.42 Å at 60° (1.80 nm²) that is 27.5 Å high.", "dft": "Plane-wave PAW DFT in our DFT code, with a cutoff of 510 eV (around which the plane waves fade out), a 2×2 mesh of k-points shifted from Γ by 0.5 and 0.5 of a step, Gaussian smearing of 0.02 eV and a dipole correction. Structures were converged on r²SCAN+rVV10's own forces, to 0.03 eV/Å unless a doubt says otherwise, by our optimiser, in which a learned potential only chooses the next point. Each energy is then a single point with a search for lower electronic states, magnetic ones included. The values in HSE06-D3(BJ), rev-vdW-DF2 and RPBE are such single points on r²SCAN+rVV10's structures, and not those methods' own minima or saddles. RPBE has no dispersion term, so can put a state that dispersion binds, as it does a large adsorbed molecule, far too high.", "search": "Each slab was relaxed by DFT from the built lattice, with no search for rebuilt forms, so a lower form may exist.", "warnings": "The optimiser's points go through the program's interface for dynamics, which can warn of a trajectory's energy whenever the search jumps to an unrelated structure. A real change of electronic state at a given structure shows against its single point, and is then listed as a doubt."}, "known_errors": ["This sort of step missed our check against measurements. Against 6 measured segregation enthalpies on Si(001) and Ge(001), r²SCAN+rVV10 was off by 0.29 eV on average (53% of their mean size), and too low in 4. On the same structures the error was 0.30 eV (53%) in HSE06-D3(BJ), 0.26 eV (47%) in rev-vdW-DF2, 0.28 eV (51%) in RPBE. Of 9 differences over 0.3 eV between those cases, r²SCAN+rVV10 had the right sign in 8, and was off by 0.39 eV (72%) on average. The references are all one laboratory's, from growth that may not have reached equilibrium, and no compound was checked.", "On our structures, mostly of non-metals, VASP's single points repeated 133 of r²SCAN+rVV10's barriers to 0.008 eV on average (1% of their mean size), and 159 reaction energies to 0.012 eV (1%). A finer k-mesh moved such values by under 0.01 eV on average (under 1%), and by 0.17 eV at most.", "Segregation energies can depend more on the k-mesh than that average, where the dopant gives a carrier. A dopant can also give its carrier to the surface's own states, and its energy then needn't have levelled off by the deep reference's layer.", "Energies are electronic ones, extrapolated to no smearing, with no zero-point, thermal or entropy terms and no spin–orbit coupling. They hold for this slab and coverage, and the slab's size wasn't varied for this case."], "doubts": ["Some of these results are doubtful; see the notes after them."], "values": [{"quantity": "segregation energy to the second atomic layer (a fourfold site)", "definition": "The neutral slab's energy with the C atom there, less that with it in the sixth atomic layer, so it's negative where the shallower site is favoured. There is one C atom to 180 Å² of the face, so neither state is the dilute bulk's. Where a layer has several such sites, the lowest counts.", "eV": {"r²SCAN+rVV10": 0.14, "HSE06-D3(BJ)": 0.13, "rev-vdW-DF2": 0.13, "RPBE": 0.02}, "agreement": "The slab's 3 methods with dispersion agree on the sign, and span 0.01 eV, or 7% of r²SCAN+rVV10's value."}, {"quantity": "segregation energy to the second atomic layer (a threefold site)", "definition": "As for the value before, at this site.", "eV": {"r²SCAN+rVV10": 0.16, "HSE06-D3(BJ)": -0.1, "rev-vdW-DF2": 0.46, "RPBE": 0.25}, "agreement": "The slab's 3 methods with dispersion disagree on the sign, and span 0.56 eV, or 350% of r²SCAN+rVV10's value. RPBE, without dispersion, has the same sign as r²SCAN+rVV10."}, {"quantity": "segregation energy to the fourth atomic layer", "definition": "As for the value before, at this site.", "eV": {"r²SCAN+rVV10": 0.11, "HSE06-D3(BJ)": 0.12, "rev-vdW-DF2": 0.11, "RPBE": 0.09}, "agreement": "The slab's 3 methods with dispersion agree on the sign, and span 0.01 eV, or 9% of r²SCAN+rVV10's value. RPBE, without dispersion, has the same sign as r²SCAN+rVV10."}], "notes": ["HSE06-D3(BJ)'s values are less sure, since the program warned of the state “C in the second atomic layer (a fourfold site)”, the state “C in the fourth atomic layer” and the state “C in the sixth atomic layer” (gap may close, excitonic instability, small band overlap).", "rev-vdW-DF2's values are less sure, since the program warned of the state “C in the second atomic layer (a fourfold site)” (unconfirmed state).", "RPBE's values are less sure, since the program warned of the state “C in the second atomic layer (a fourfold site)” (unconfirmed state)."], "states": {"about": "All of these are r²SCAN+rVV10's, unless a key names another method. An atom's number is its place in the cell, and a bonded neighbour is any atom within about 1.3 times the sum of the covalent radii, which at a saddle can be a mere contact. Atoms' moments are Hirshfeld's. A slab's gap and edges are those of the whole thin slab at its k-points, surface states and underside included, so they aren't the material's own. Those points omit Γ, so they can overstate even the slab's gap, and serve only to compare states. The dipole is the whole cell's, and is positive where its positive end is on top.", "each": [{"state": "C in the second atomic layer (a fourfold site)", "formula": "In₅₇P₅₉CH₉", "forms_relaxed_by_dft": 1, "bonded_neighbours_Å": {"C14": "In2 2.20, In4 2.21, In5 2.21, In26 2.27"}, "bader_charges_e": {"C14": -1.39}, "moments_muB": {"cell": 0.76}, "gap_eV": {"r²SCAN+rVV10": 0.02, "HSE06-D3(BJ)": 0.04}, "dipole_e_Å": 0.05, "positions_Å": "In2 6.12 2.27 21.12; In4 9.39 4.16 21.12; In5 6.12 6.05 21.12; C14 7.21 4.16 20.79; In26 7.21 4.16 18.52"}, {"state": "C in the second atomic layer (a threefold site)", "formula": "In₅₇P₅₉CH₉", "forms_relaxed_by_dft": 1, "bonded_neighbours_Å": {"C13": "In4 2.13, In3 2.13, In25 2.21"}, "bader_charges_e": {"C13": -1.12}, "moments_muB": {"cell": 1.0, "C13": 0.7}, "gap_eV": {"r²SCAN+rVV10": 1.16, "HSE06-D3(BJ)": 1.61}, "band_edges_from_the_vacuum_eV": {"r²SCAN+rVV10": {"highest_filled": -4.44, "lowest_empty": -3.28}, "HSE06-D3(BJ)": {"highest_filled": -4.61, "lowest_empty": -3.0}}, "dipole_e_Å": 0.21, "positions_Å": "In3 13.06 2.20 21.16; In4 9.79 4.08 21.16; C13 10.98 2.38 20.69; In25 10.81 2.08 18.51"}, {"state": "C in the fourth atomic layer", "formula": "In₅₇P₅₉CH₉", "forms_relaxed_by_dft": 2, "bonded_neighbours_Å": {"C37": "In49 2.20, In26 2.21, In25 2.22, In23 2.22"}, "bader_charges_e": {"C37": -1.37}, "moments_muB": {"cell": 0.8}, "gap_eV": {"r²SCAN+rVV10": 0.0, "HSE06-D3(BJ)": 0.0}, "dipole_e_Å": -0.11, "positions_Å": "In23 7.39 0.27 18.37; In25 10.49 2.06 18.37; In26 7.36 3.89 18.29; C37 8.41 2.08 17.58; In49 8.41 2.08 15.38"}, {"state": "C in the sixth atomic layer", "formula": "In₅₇P₅₉CH₉", "forms_relaxed_by_dft": 2, "bonded_neighbours_Å": {"C59": "In71 2.20, In47 2.21, In57 2.21, In49 2.21"}, "bader_charges_e": {"C59": -1.38}, "moments_muB": {"cell": 0.98, "P114": 0.14, "P111": 0.14, "P106": 0.14}, "gap_eV": {"r²SCAN+rVV10": 0.0, "HSE06-D3(BJ)": 0.0}, "dipole_e_Å": -0.06, "positions_Å": "In47 11.71 0.00 14.91; In49 8.57 1.81 14.91; In57 8.57 -1.81 14.91; C59 9.61 0.00 14.20; In71 9.61 0.00 12.00"}]}, "notes_on_the_results": {"doubts": ["In at least one state a carrier lies partly on the slab's held underside, so the energies may differ from a thick crystal's.", "The program warned of the electronic state or energy of the state “C in the second atomic layer (a fourfold site)” (unconfirmed state)."]}, "run_times": ["r²SCAN+rVV10 relaxation in our DFT code, with the learned potential PET-MAD choosing the steps, 6 runs (126 atoms): 846 to 3,683 s each on 32 vCPUs (AMD EPYC, Intel Xeon).", "r²SCAN+rVV10 single point in our DFT code, with a search for lower electronic states, 6 runs (126 atoms): 170 to 3,054 s each on 32 vCPUs (AMD EPYC, Intel Xeon).", "rev-vdW-DF2 single point in our DFT code, with a search for lower electronic states, 4 runs (126 atoms): 135 to 1,049 s each on 32 vCPUs (AMD EPYC, Intel Xeon).", "RPBE single point in our DFT code, with a search for lower electronic states, 4 runs (126 atoms): 251 to 1,660 s each on 32 vCPUs (AMD EPYC, Intel Xeon).", "HSE06-D3(BJ) single point in our DFT code, with a search for lower electronic states, 4 runs (126 atoms): 760 to 4,870 s each on 60 vCPUs (AMD EPYC, Intel Xeon)."]}